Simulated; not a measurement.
{"formula": "BiNpBr6", "space_group": "C2/m", "property": "electric field gradients and quadrupole couplings", "method": {"name": "r²SCAN+rVV10", "program": "dft", "known_error": "In our tests on 74 crystals, none a known magnet or with a U, 83 quadrupole couplings lay typically 10% from the measured ones, but small ones can be far off, and in four salts with nearly degenerate d orbitals Fe's Mössbauer splittings were mostly 1.6 to 3 times too large."}, "notes": ["The gradients are for atoms at rest. Vzz is the tensor's principal value of largest size. A coupling is the size of eQVzz/h, for the isotope's tabulated quadrupole moment Q (Stone, IAEA, INDC(NDS)-0833, 2021, and for Bi arXiv:2503.19488). A site's number counts its element's sites in the structure's order. The gradients are calculated with harder PAW data than usual, which can change the gradients at elements other than Bi by about a tenth.", "Spin–orbit coupling is left out, which can move the gradients at and beside Bi and Np. In our tests it moved some heavy elements' by next to nothing, and Bi's in Bi₂Se₃ by over half.", "The gradients are those of the magnetic state, whose order, uneven filling of the orbitals or slight distortion can give a site a gradient or an asymmetry that the structure's symmetry forbids. Where it makes a site's atoms differ, the largest is given. An NQR line leaves out the hyperfine field of that order, which would split it.", "The remaining notes are on the crystal's structure and ground state.", "A partly filled 5f shell has several states in r²SCAN, and a calculation can end in one that is up to 0.1 eV per atom above the lowest, with another gap and another ranking of the magnetic orders.", "The ground state's moments on neptunium are the spins alone, without the orbital moments that spin–orbit coupling brings. The real moments on neptunium, and their order, may be quite different, or they may vanish.", "r²SCAN puts the filled 5f levels of neptunium too high and the empty ones too low, so the real gap may be much wider than r²SCAN's, as it was by 1.5 to 2 eV in our tests of three dioxides.", "The ground state's two gaps alone don't show whether spin–orbit coupling has inverted the bands.", "With spin–orbit coupling a gap in r²SCAN+rVV10 is usually too narrow, unless the bands are inverted, so it needn't be nearer the real one than the gap without.", "r²SCAN+rVV10 can choose the wrong magnetic order, or give one to a crystal that really has none."], "caution": "The crystal's structure or ground state is in some doubt; see the notes after the results.", "values": {"sites": {"Bi": {"Vzz_1e21_V_per_m2": 10.5, "asymmetry": 0.06, "Vzz_axis": "towards a neighbouring Br", "isotope": "209Bi", "quadrupole_coupling_size_MHz": 107, "highest_NQR_line_MHz": 17.8}, "Np": {"Vzz_1e21_V_per_m2": null}, "Br1": {"Vzz_1e21_V_per_m2": 28.2, "asymmetry": 0.06, "isotope": "79Br", "quadrupole_coupling_size_MHz": 210, "highest_NQR_line_MHz": 105}, "Br2": {"Vzz_1e21_V_per_m2": 19.8, "asymmetry": 0.78, "isotope": "79Br", "quadrupole_coupling_size_MHz": 148, "highest_NQR_line_MHz": 81.1}}}, "structure": {"cell": {"a": 7.085, "b": 11.753, "c": 7.084, "beta": 107.7}, "sites": [["Bi", "2a", 0, 0, 0], ["Np", "2d", 0, 0.5, 0.5], ["Br", "4i", 0.2509, 0, 0.7514], ["Br", "8j", 0.2469, 0.1694, 0.249]], "relaxed_in": "r²SCAN+rVV10", "starting_structure": "a calculated one from the Alexandria database"}, "ground_state": {"method": "r²SCAN+rVV10", "program": "dft", "energy_above_hull_meV_per_atom": 77, "magnetic_order": "ferromagnetic", "kind_of_order_is_decided_in_this_method": false}, "notes_on_the_results": {"notes": ["In 10²¹ V/m², Vzz comes out as −13.2 (asymmetry 0.31) at Np. That isn't given as a value, since the f shell may be partly filled, and this calculation can't be relied on for which of its orbitals are filled.", "By Löwdin's projections, Bi's p orbital along the axis of Vzz holds 0.64 electrons, and the two across it 0.67 each on average. These counts move charge from anions to cations, so they compare only between sites with like neighbours, and to about 0.03 electron. In our tests an imbalance of under 0.2 electron followed the gradient poorly.", "The remaining notes are on the crystal's structure and ground state.", "The magnetic order is undecided, since the lowest states are too close to rank with confidence.", "The magnetic order is in doubt, since the runs that ranked the orders may have filled the orbitals differently."]}, "run_times": {"this_property": ["r²SCAN+rVV10 single point with electric field gradients (8 atoms, 160 k-points, spin-polarised, 800 eV cutoff): 3.5 min on 16 vCPUs (Intel Xeon).", "r²SCAN+rVV10 single point (8 atoms, 160 k-points, spin-polarised): 66 s on 16 vCPUs (Intel Xeon).", "Together these used 73 vCPU-minutes."]}}